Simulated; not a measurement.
{"material": "amorphous C₄₉H₄₀B₁₁ at 1.410 g/cm³", "nominal_atomic_percent": {"B": 11.0, "C": 49.0, "H": 40.0}, "how_its_cells_were_made": "Learned potentials (NEPs) cooled 6 melts of about 138 atoms (starting temperature 3500 to 4000 K) at 7.6 to 35 K/ps, at the stated density. Of several coolings of each, the amorphous one of lowest energy was annealed by the learned potential PET-MAD. The amorphous ones were 5 from NEP89. VASP, in r²SCAN+rVV10 without spin, then relaxed each glass's atoms at 0 K. Springs hindered gas molecules from forming while it was hot. The density is an input. So fast a quench leaves far more dangling bonds than a real film has, and the composition may really crystallise or unmix.", "remarks": ["Some of these results are doubtful; see the notes after them."], "cell": "Number 1 of 5. One cell's values scatter about the glass's.", "atoms_in_the_cell": {"B": 15, "C": 67, "H": 55}, "structure": {"method": "A learned potential's quench, last relaxed in r²SCAN+rVV10 by our DFT code.", "cubic_cell_side_angstrom": 10.638, "positions_angstrom": {"B": [[9.68, 1.65, 0.06], [1.37, 0.92, 9.47], [5.87, 3.9, 5.59], [5.64, 3.08, 1.42], [3.7, 8.49, 10.23], [10.1, 2.19, 8.1], [0.85, 1.46, 5.62], [6.31, 5.7, 0.41], [8.17, 2.21, 1.29], [9.93, 4.09, 1.51], [3.8, 4.42, 7.18], [7.79, 7.52, 9.62], [1.16, 8.95, 4.74], [3.3, 8.42, 4.95], [9.62, 10.03, 1.69]], "C": [[1.83, 2.42, 3.46], [4.22, 3.56, 8.43], [10.52, 6.99, 5.43], [7.96, 9.02, 10.1], [9.45, 6.15, 5.24], [2.18, 4.75, 1.87], [5.14, 2.37, 8.18], [2.73, 5.56, 7.43], [8.09, 9.98, 4.82], [7.48, 9.72, 3.41], [4.73, 8.78, 4.47], [9.3, 9.74, 9.8], [1.72, 1.29, 4.37], [6.45, 6.7, 9.81], [10.63, 2.82, 5.67], [9.58, 2.72, 6.7], [9.16, 2.22, 9.33], [7.48, 5.47, 3.89], [8.95, 6.77, 8.87], [8.85, 6.6, 1.52], [4.88, 10.06, 3.71], [0.77, 6.92, 6.64], [2.55, 6.05, 1.53], [8.76, 5.11, 1.22], [7.51, 4.71, 0.79], [2.37, 9.61, 4.92], [4.24, 3.94, 5.77], [4.87, 5.48, 1.07], [9.68, 2.6, 1.37], [4.1, 7.93, 1.01], [4.54, 4.15, 1.47], [2.17, 6.42, 6.42], [8.23, 2.97, 6.65], [7.14, 9.49, 7.08], [3.23, 3.79, 1.93], [7.55, 9.09, 5.88], [4.84, 1.67, 6.86], [2.21, 5.63, 8.71], [3.97, 1.53, 2.69], [7.08, 3.27, 0.79], [10.23, 3.17, 4.25], [2.98, 6.86, 5.28], [0.16, 7.94, 4.44], [0.96, 0.62, 6.94], [7.66, 0.92, 1.94], [2.71, 0.24, 9.7], [8.35, 10.43, 2.39], [8.73, 6.17, 4.02], [9.27, 6.91, 2.92], [3.46, 9.92, 9.89], [0.91, 1.61, 8.14], [9.82, 0.03, 0.26], [5.21, 1.65, 1.88], [7.03, 4.53, 4.77], [0.03, 8.88, 2.12], [4.83, 2.6, 5.69], [3.83, 0.36, 3.52], [0.81, 3.36, 3.4], [7.33, 3.72, 5.84], [0.78, 4.46, 2.41], [6.31, 0.8, 2.35], [2.64, 0.24, 4.29], [0.5, 0.68, 0.07], [3.01, 2.53, 2.63], [10.22, 7.89, 3.16], [6.14, 10.38, 3.2], [3.85, 6.45, 1.19]], "H": [[6.7, 8.79, 7.78], [2.59, 5.02, 9.51], [8.92, 7.19, 7.85], [9.23, 10.25, 8.84], [5.55, 0.86, 6.68], [3.4, 7.71, 9.36], [0.13, 10.54, 7.03], [7.72, 2.62, 7.53], [6.43, 5.97, 8.98], [9.54, 7.1, 0.85], [9.13, 5.48, 6.03], [9.63, 2.33, 3.87], [7.48, 8.04, 5.62], [5.24, 7.96, 3.93], [8.87, 3.28, 9.45], [0.45, 5.37, 2.92], [7.81, 9.0, 0.55], [5.07, 1.64, 9.0], [6.17, 2.73, 8.17], [6.82, 5.78, 3.09], [1.86, 10.64, 6.98], [10.08, 8.98, 9.65], [3.8, 4.32, 4.86], [8.21, 1.74, 9.05], [4.95, 1.3, 0.85], [3.29, 3.19, 8.88], [7.86, 7.06, 1.35], [4.85, 2.14, 4.71], [1.44, 6.34, 8.99], [0.94, 9.39, 2.47], [7.96, 0.4, 5.08], [3.51, 8.49, 1.75], [7.43, 8.63, 3.27], [3.85, 1.19, 6.92], [6.8, 2.97, 10.4], [2.47, 6.57, 4.33], [0.33, 8.39, 1.19], [7.11, 9.64, 9.78], [10.25, 1.98, 2.06], [7.21, 10.52, 7.4], [8.82, 5.69, 8.79], [1.79, 6.83, 1.59], [9.95, 6.99, 9.25], [1.07, 0.77, 1.0], [9.6, 4.04, 4.18], [3.95, 6.35, 5.29], [5.31, 8.86, 5.4], [4.63, 4.2, 9.22], [9.17, 9.81, 4.74], [0.28, 6.28, 7.38], [0.84, 7.93, 7.09], [5.14, 8.19, 1.23], [1.63, 2.41, 7.9], [0.76, 3.53, 6.03], [5.54, 7.31, 9.71]]}}, "density": {"method": "It's an input.", "g_per_cm3": 1.41}, "pressure": {"method": "The static pressure at that density, in r²SCAN+rVV10 by our DFT code.", "known_error": "It was within 1.5 GPa of VASP's in 19 films. It depends on the quench, and isn't a prediction of a deposited film's stress.", "gpa": 0.5}, "thermal_conductivity": {"method": "Calculated by the harmonic theory of Allen and Feldman, in r²SCAN+rVV10 without spin, by our plane-wave PAW DFT code. That relaxed the cell's atoms again at its volume, to 0.003 eV/Å, and found its force constants by perturbation theory, at 500 eV and the k-point (¼, ¼, ¼). They were interpolated to 4×4×4 wavevectors. The long-ranged forces of the Born charges are left out in this cell, where the filled and empty levels at that k-point, which may be a defect's, lie within 0.5 eV, and the levels there are smeared by 0.05 eV. A mode's diffusivity sums its couplings to the others by the heat flux, and we gave that sum's delta function a Gaussian's standard deviation of 2.4 meV, which is four spacings of the lower half of the modes. The modes have Bose–Einstein statistics, and the structure is frozen at every temperature. Anharmonicity, the long free paths of sound waves, any electrons' heat and a film's interfaces are left out.", "known_error": "It failed its check, and can read far too low. For 17 films of silicon nitride, silicon and carbon at room temperature, it gave a median 0.7 of the measured value, and 0.4 to 1.0 for eight in ten. It told them apart no better than one constant does. Hydrogenated silicon came out at a third of the measured value, and a bulk diamond-like carbon at under a tenth. Three carbon films read 0.8 to 1.5 at room temperature, and 0.4 to 0.9 at 100 K.", "at_300_k_w_per_m_k": 0.712, "along_x_y_and_z_at_300_k_w_per_m_k": [0.851, 0.733, 0.553], "by_temperature_w_per_m_k": {"100 K": 0.288, "150 K": 0.422, "200 K": 0.537, "250 K": 0.633, "300 K": 0.712, "400 K": 0.831, "500 K": 0.911, "600 K": 0.966}}, "notes_on_the_results": {"remarks": ["1 of the 6 melts ended with crystallites or stacked layers, and is left out."]}, "run_times": ["r²SCAN+rVV10 relaxation, perturbation theory and Allen–Feldman sums in our DFT code (137 atoms): 660 s on 16 vCPUs (AMD EPYC)."]}